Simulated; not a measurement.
{"formula": "Na2YPuO6", "space_group": "R3", "property": "Bader charges", "method": {"name": "r²SCAN+U (U = 1 eV on Pu), with Bader's analysis of the density", "program": "our DFT code", "known_error": "In our tests on over 100 crystals, our DFT code's and VASP's mean charges of an element differed by 0.01 e in the median, and by about 0.3 e at most, in perchlorates, where our DFT code's match a calculation with all the electrons."}, "notes": ["A Bader charge is not an oxidation state: in a salt it's usually smaller, and in an alloy it also counts how the atoms share the space.", "Our own script averages the atoms' charges, and gives any maximum of the density on a bond between two like atoms of a non-metal or metalloid to those atoms.", "The values leave out spin–orbit coupling.", "The remaining notes are on the crystal's structure and ground state.", "With spin–orbit coupling a gap in r²SCAN+U is usually too narrow, so it needn't be nearer the real one than the gap without.", "r²SCAN+U can choose the wrong magnetic order, or give one to a crystal that really has none."], "caution": "The crystal's structure or ground state is in some doubt; see the notes after the results.", "values": {"mean_charges_e": {"Na": 0.89, "Y": 2.26, "Pu": 2.78, "O": -1.14}, "mean_basin_volumes_Å3": {"Na": 8.7, "Y": 12.5, "Pu": 13.0, "O": 15.8}}, "structure": {"cell": {"a": 5.742, "c": 14.464}, "sites": [["Na", "3a", 0, 0, 0], ["Na", "3a", 0, 0, 0.499], ["Y", "3a", 0, 0, 0.2316], ["Pu", "3a", 0, 0, 0.729], ["O", "9b", 0.0165, 0.4135, 0.4721], ["O", "9b", 0.084, 0.722, 0.3138]], "relaxed_in": "r²SCAN+U (U = 1 eV on Pu)", "starting_structure": "a calculated one from the Alexandria database"}, "ground_state": {"method": "r²SCAN+U", "program": "our DFT code", "energy_above_hull_meV_per_atom": 49, "magnetic_order": "antiferromagnetic"}, "notes_on_the_results": {"notes": ["The remaining notes are on the crystal's structure and ground state.", "The ground state's moments on plutonium are the spins alone, without the orbital moments that spin–orbit coupling brings. The real moments on plutonium, and their order, may be quite different, or they may vanish."]}, "run_times": {"this_property": ["Our DFT code, r²SCAN+U single point with Bader charges (20 atoms, 196 k-points, spin-polarised): 21 s on 16 vCPUs (AMD EPYC)."]}}